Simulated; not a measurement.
{"material": "amorphous SiO₂/largely crystalline HfO₂ with an oxide layer of 50% La and 50% Ra", "family": "dipole layers between amorphous silica and largely crystalline hafnia", "design": {"dopant": "La", "codopant": "Ra", "share": 50}, "added_cations_1e14_per_cm2": {"La": 3.63, "Ra": 3.63}, "method": "Learned potentials made this structure. NEP89 quenched the two films, and PET-MAD relaxed them, and then, with every mass set to 25 u, melted the middle of the stack at 5000 K, held it at 3200 K for 4.5 ps, cooled it to 1400 K in 9 ps and then to 100 K, and relaxed it. r²SCAN at 500 eV (PAW, Γ point, dipole correction) then relaxed it for up to 12 steps, towards 0.12 eV/Å. Atoms tagged 0 stayed where the potentials put them, and those tagged 2 moved as one body. The undoped stacks' and crystalline oxides' values were calculated beforehand in the DFT code, with the same PAW files. A threshold shift is the vacuum step of a blank, which is the same stack with a layer of HfO₂, less this stack's.", "check_against_measurements": "This method missed its check: for six elements, differences between mean shifts were 0.32 V off, where 0.25 was allowed and predicting no change gives 0.44. That supports a large change's direction, and not its size. The other quantities are unchecked. No measured shift was compared for Ra.", "limits": "There is no silicon channel, gate metal or fixed charge, and the layer was put at the interface by hand. The potentials have no explicit long-range electrostatics. PET-MAD's energies favour large dipoles more than r²SCAN's do, so it probably exaggerates differences between layers. The slab's free faces can set its gap. The melt's height is fixed by an assumed volume for each oxide, which the added thickness mostly repeats.", "note": "This is one small glass. Its step scatters from glass to glass by 0.6 to 1.2 V, depending on the layer, so only the mean of many is a prediction. A state's shares are as the DFT code divides it among the atoms, and another division would give other shares.", "zero_of_the_shifts": "The blank only adds HfO₂ to HfO₂, which should shift nothing, yet its vacuum step lies 0.26 ± 0.05 V from that of the stack with no layer, for an unknown cause. So the zero of these shifts is unsure by about that much, and those from the blank were mostly more negative than the measured ones.", "threshold_shift_of_all_cells_V": {"mean": -1.103, "standard_error": 0.084, "cells": 127, "mean_from_the_stack_with_no_layer": -0.842}, "r2SCAN": {"vacuum_step_hafnia_less_silica_eV": 1.526, "slab_gap_eV": 3.492, "highest_filled_state_shares": {"Si": 0.0, "O": 0.95, "Hf": 0.05, "Ra": 0.0, "La": 0.0}, "lowest_empty_state_shares": {"Si": 0.09, "O": 0.33, "Hf": 0.0, "Ra": 0.0, "La": 0.57}, "threshold_shift_V": -1.922, "largest_force_left_eV_per_angstrom": 0.668, "dopants": {"La": {"effective_coordination_number": 5.04, "oxygen_bond_angstrom": 2.408, "share_of_its_oxygens_on_Si": 0.78, "share_of_its_oxygens_on_Hf": 0.44}, "Ra": {"effective_coordination_number": 6.41, "oxygen_bond_angstrom": 2.809, "share_of_its_oxygens_on_Si": 0.28, "share_of_its_oxygens_on_Hf": 0.84}}, "Si_O_Si_bridges": 39, "oxygens_on_one_Si": 18, "O_O_bonds": 0}, "structure_from_the_learned_potentials": {"cell_angstrom": [10.5, 10.5, 31.0], "elements": "Si O O Si Si Si Si O O Si Si O Si O O O O O O Si O O Si O O O O Si O Si O Si O O O O O O Si O O O Si O Si O Si Si O Si O Si Si O O Si O O O O O O O Si O Si O O O O O O O O O O Hf O O O O O O Hf Hf O Hf Hf Hf Hf O Hf O O Hf Hf Hf O O O O O O Hf Hf O O O O O O O Hf O O Hf O O O O O Hf O Hf O O O O O O O Hf O Hf O Hf Hf O O O Hf O Hf Hf O Ra Ra O La O O O O Ra Ra O O La La O La O", "tags": "111001111100101010001101100110101000101010111000011100101001101101110101111211211211111112111211211121221121112122111221211122121221121121112211111111111111111111", "positions_angstrom": [[2.005, 2.288, 14.393], [4.448, 4.421, 10.882], [4.753, 6.119, 18.548], [3.596, 3.694, 6.803], [5.059, 10.08, 8.623], [2.282, 4.984, 13.138], [5.052, 5.048, 12.295], [5.573, 10.417, 14.42], [1.81, 2.968, 15.849], [4.107, 0.04, 13.76], [6.963, 6.134, 8.391], [6.933, 4.547, 8.681], [10.074, 0.536, 14.068], [4.485, 0.013, 5.413], [6.442, 6.216, 16.491], [4.47, 0.942, 7.927], [2.038, 7.066, 16.905], [0.477, 1.61, 8.07], [4.698, 9.013, 7.476], [1.615, 8.083, 7.262], [4.044, 5.258, 16.193], [10.393, 5.85, 9.566], [4.222, 6.594, 6.756], [8.473, 2.254, 12.687], [7.791, 3.92, 10.878], [10.227, 4.294, 7.412], [6.672, 10.283, 8.79], [8.904, 3.633, 12.021], [2.033, 10.262, 11.194], [5.058, 1.201, 6.41], [2.493, 3.378, 13.281], [3.952, 9.093, 6.012], [9.805, 10.343, 9.854], [4.401, 7.62, 5.476], [2.312, 8.982, 6.053], [0.42, 6.954, 7.19], [0.586, 1.772, 13.79], [8.428, 6.353, 7.688], [4.317, 3.178, 9.844], [5.656, 6.439, 7.499], [3.483, 9.041, 13.755], [4.059, 3.789, 8.351], [3.432, 0.478, 10.934], [3.323, 1.967, 10.266], [7.166, 3.269, 9.56], [4.502, 2.638, 5.959], [7.608, 0.792, 7.891], [0.862, 3.185, 7.887], [8.03, 2.126, 8.762], [6.992, 7.372, 11.26], [10.257, 3.54, 11.16], [0.672, 4.66, 10.454], [9.959, 5.845, 7.929], [2.048, 3.235, 6.787], [0.353, 10.133, 15.209], [10.395, 0.1, 8.324], [6.876, 7.121, 9.667], [1.39, 3.783, 9.314], [3.802, 5.15, 6.155], [5.863, 4.088, 13.223], [4.332, 9.924, 10.024], [8.996, 0.065, 7.462], [1.536, 5.323, 11.668], [5.299, 5.305, 17.218], [0.916, 9.347, 8.063], [9.133, 6.526, 13.133], [5.812, 2.462, 9.918], [9.095, 4.865, 13.078], [6.688, 1.162, 6.575], [3.722, 5.723, 13.011], [2.917, 7.122, 7.671], [5.913, 6.449, 12.034], [6.595, 1.257, 20.52], [7.01, 9.47, 19.204], [10.418, 5.412, 20.667], [6.714, 0.02, 25.587], [2.091, 4.863, 16.571], [3.106, 1.086, 14.565], [8.644, 5.797, 23.947], [1.487, 3.276, 20.902], [4.443, 8.636, 19.688], [9.908, 3.756, 23.206], [0.523, 8.443, 20.606], [8.193, 7.998, 20.056], [0.548, 7.943, 18.4], [9.15, 7.1, 18.514], [4.519, 3.259, 19.466], [5.404, 6.076, 20.78], [0.213, 2.06, 22.109], [5.242, 5.597, 24.456], [7.048, 6.424, 19.756], [5.56, 2.071, 22.647], [0.05, 7.316, 13.139], [3.554, 9.188, 24.415], [9.118, 9.984, 16.533], [10.299, 5.687, 22.648], [7.58, 7.375, 23.241], [10.164, 8.017, 16.417], [8.18, 6.937, 14.364], [8.788, 9.79, 21.059], [6.626, 4.598, 25.431], [3.585, 4.923, 20.727], [0.346, 7.298, 23.711], [5.474, 9.639, 24.396], [5.735, 9.863, 20.834], [6.503, 8.152, 21.556], [7.388, 2.463, 23.497], [6.11, 5.902, 22.669], [8.865, 4.922, 16.468], [3.88, 10.165, 21.652], [1.966, 2.26, 23.332], [4.124, 1.465, 18.777], [2.718, 0.332, 23.159], [6.04, 7.668, 24.567], [8.251, 1.042, 17.65], [8.364, 0.634, 19.651], [2.888, 3.95, 18.368], [6.359, 0.052, 22.78], [4.6, 3.884, 23.434], [9.742, 10.189, 12.697], [3.487, 6.328, 24.959], [2.882, 3.809, 22.416], [4.509, 8.546, 16.438], [2.509, 8.896, 20.652], [8.522, 9.054, 23.858], [9.866, 0.588, 23.302], [6.033, 4.189, 20.496], [8.879, 2.184, 25.536], [9.036, 7.293, 21.813], [1.815, 5.423, 22.924], [4.434, 1.074, 23.983], [1.672, 5.057, 19.782], [2.212, 9.3, 18.498], [8.156, 0.713, 24.417], [4.092, 2.393, 21.346], [10.158, 9.12, 22.52], [8.28, 3.84, 24.632], [2.197, 7.002, 19.46], [1.39, 0.387, 21.4], [9.952, 9.766, 18.422], [2.437, 7.456, 23.714], [1.433, 9.387, 23.463], [8.472, 6.781, 16.479], [3.667, 7.78, 18.011], [9.594, 2.013, 20.4], [5.615, 0.401, 17.078], [8.511, 4.274, 19.117], [0.703, 5.104, 18.012], [5.79, 8.008, 14.616], [7.557, 8.829, 16.231], [1.634, 5.53, 14.531], [8.537, 6.982, 11.663], [6.818, 8.884, 11.771], [1.563, 1.412, 18.493], [7.4, 3.296, 15.088], [4.328, 0.667, 12.27], [3.274, 7.537, 21.94], [1.584, 8.067, 14.859], [7.83, 0.379, 11.45], [8.73, 0.812, 14.936], [0.426, 8.78, 11.194], [5.769, 3.823, 17.706]]}, "structure_after_r2SCAN": {"cell_angstrom": [10.5, 10.5, 31.0], "elements": "Si O O Si Si Si Si O O Si Si O Si O O O O O O Si O O Si O O O O Si O Si O Si O O O O O O Si O O O Si O Si O Si Si O Si O Si Si O O Si O O O O O O O Si O Si O O O O O O O O O O Hf O O O O O O Hf Hf O Hf Hf Hf Hf O Hf O O Hf Hf Hf O O O O O O Hf Hf O O O O O O O Hf O O Hf O O O O O Hf O Hf O O O O O O O Hf O Hf O Hf Hf O O O Hf O Hf Hf O Ra Ra O La O O O O Ra Ra O O La La O La O", "tags": "111001111100101010001101100110101000101010111000011100101001101101110101111211211211111112111211211121221121112122111221211122121221121121112211111111111111111111", "positions_angstrom": [[1.672, 2.038, 14.395], [4.318, 4.399, 10.869], [4.476, 5.79, 18.71], [3.596, 3.694, 6.803], [5.059, 10.08, 8.623], [2.071, 4.768, 13.226], [4.875, 5.003, 12.294], [4.773, 9.683, 14.362], [1.465, 2.631, 15.866], [3.441, -0.351, 13.614], [6.963, 6.134, 8.391], [6.933, 4.547, 8.681], [9.796, 0.281, 14.146], [4.485, 0.013, 5.413], [6.054, 5.757, 16.54], [4.47, 0.942, 7.927], [1.297, 6.537, 17.037], [0.477, 1.61, 8.07], [4.698, 9.013, 7.476], [1.615, 8.083, 7.262], [3.536, 5.162, 16.465], [10.355, 5.804, 9.571], [4.222, 6.594, 6.756], [8.295, 2.084, 12.57], [7.708, 3.922, 10.9], [10.227, 4.294, 7.412], [6.672, 10.283, 8.79], [8.805, 3.491, 12.017], [1.885, 10.279, 10.726], [5.058, 1.201, 6.41], [2.24, 3.148, 13.326], [3.952, 9.093, 6.012], [9.784, 10.265, 9.83], [4.401, 7.62, 5.476], [2.312, 8.982, 6.053], [0.42, 6.954, 7.19], [0.232, 1.569, 13.817], [8.428, 6.353, 7.688], [4.289, 3.162, 9.833], [5.656, 6.439, 7.499], [2.418, 8.925, 13.286], [4.059, 3.789, 8.351], [3.304, 0.445, 10.808], [3.298, 1.961, 10.218], [7.149, 3.267, 9.566], [4.502, 2.638, 5.959], [7.608, 0.792, 7.891], [0.862, 3.185, 7.887], [8.03, 2.126, 8.762], [6.827, 7.288, 11.282], [10.134, 3.415, 11.082], [0.575, 4.569, 10.468], [9.959, 5.845, 7.929], [2.048, 3.235, 6.787], [-0.023, 9.949, 15.378], [10.395, 0.1, 8.324], [6.782, 7.079, 9.672], [1.39, 3.783, 9.314], [3.802, 5.15, 6.155], [5.762, 4.097, 13.196], [4.342, 9.936, 10.017], [8.996, 0.065, 7.462], [1.4, 5.178, 11.729], [4.888, 4.931, 17.352], [0.916, 9.347, 8.063], [8.88, 6.294, 13.175], [5.782, 2.468, 9.884], [9.03, 4.645, 13.128], [6.688, 1.162, 6.575], [3.527, 5.522, 13.11], [2.917, 7.122, 7.671], [5.594, 6.488, 12.012], [6.029, 0.615, 20.464], [6.54, 8.821, 19.188], [9.91, 4.898, 20.684], [6.208, -0.56, 25.59], [1.584, 4.451, 16.702], [2.696, 0.776, 14.558], [8.138, 5.216, 23.95], [0.984, 2.73, 20.906], [3.853, 8.349, 19.495], [9.402, 3.176, 23.208], [-0.027, 7.951, 20.524], [7.713, 7.378, 20.085], [-0.004, 7.616, 18.448], [8.655, 6.632, 18.455], [4.018, 2.693, 19.474], [5.055, 5.336, 20.819], [-0.294, 1.487, 22.093], [4.736, 5.016, 24.459], [6.777, 5.66, 19.923], [5.062, 1.476, 22.615], [-0.227, 7.115, 13.226], [3.049, 8.608, 24.418], [8.551, 9.651, 16.484], [9.791, 5.106, 22.667], [7.075, 6.794, 23.243], [9.632, 7.769, 16.403], [7.825, 6.636, 14.342], [8.244, 9.214, 21.068], [6.12, 4.018, 25.433], [3.146, 4.363, 20.772], [-0.16, 6.717, 23.714], [4.968, 9.059, 24.399], [5.231, 9.246, 20.801], [5.966, 7.502, 21.511], [6.882, 1.883, 23.5], [5.662, 5.279, 22.712], [8.622, 4.602, 16.284], [3.408, 9.577, 21.683], [1.46, 1.679, 23.334], [3.516, 0.999, 18.716], [2.212, -0.249, 23.162], [5.534, 7.087, 24.57], [7.604, 0.618, 17.597], [7.852, 0.031, 19.612], [2.514, 3.593, 18.399], [5.854, -0.528, 22.782], [4.094, 3.303, 23.436], [9.678, 9.945, 12.733], [2.982, 5.748, 24.961], [2.384, 3.218, 22.443], [3.628, 7.959, 16.232], [2.008, 8.43, 20.615], [8.017, 8.474, 23.861], [9.361, 0.008, 23.305], [5.596, 3.449, 20.566], [8.373, 1.603, 25.539], [8.56, 6.753, 21.86], [1.309, 4.842, 22.927], [3.929, 0.494, 23.986], [1.184, 4.552, 19.862], [1.637, 8.827, 18.406], [7.65, 0.132, 24.42], [3.563, 1.808, 21.353], [9.639, 8.548, 22.546], [7.775, 3.259, 24.634], [1.706, 6.5, 19.457], [0.913, -0.176, 21.396], [9.351, 9.426, 18.41], [1.932, 6.875, 23.717], [0.927, 8.806, 23.466], [8.063, 6.389, 16.448], [3.091, 7.181, 17.982], [9.066, 1.415, 20.39], [4.966, -0.194, 17.089], [8.12, 3.676, 18.992], [0.188, 4.256, 18.132], [5.353, 7.445, 14.676], [7.003, 8.454, 16.165], [1.381, 5.276, 14.588], [8.277, 6.691, 11.703], [6.763, 8.83, 11.689], [0.945, 1.017, 18.46], [7.072, 2.935, 15.073], [3.912, 0.5, 12.292], [2.679, 7.046, 21.914], [1.166, 7.789, 15.067], [7.954, 0.191, 11.253], [8.33, 0.476, 14.819], [0.583, 8.67, 11.412], [5.29, 3.411, 17.724]]}, "run_times": ["melt and quench of 2 cells with the learned potential PET-MAD, 64 runs (162 atoms): 2,928 to 5,736 s each on 4 vCPUs (AMD EPYC, Intel Xeon).", "r²SCAN relaxation, 128 runs (162 atoms): 255 to 2,929 s each on 16 vCPUs (AMD EPYC, Intel Xeon).", "HSE06 single point, 4 runs (162 atoms): 498 to 577 s each on 16 vCPUs (AMD EPYC)."]}